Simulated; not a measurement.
{"formula": "LiIn3F6", "space_group": "Fm-3m", "property": "spin–orbit splittings at the band edges", "method": {"name": "r²SCAN with spin–orbit coupling", "program": "dft", "known_error": "In our tests on 11 semiconductors with no atom heavier than tellurium, r²SCAN's split-off energies were typically 5% under the measured ones (in Carrier and Wei, arXiv:cond-mat/0403409), while its gaps are usually too narrow, and its spin splittings have had only one test against measurement (Sakano et al., arXiv:1205.3005)."}, "notes": ["The bands, and so the gap, were made self-consistent with spin–orbit coupling, with no atom moved.", "The crystal has an inversion, which with time reversal keeps every level twofold, so no band's spins are split.", "The remaining notes are on the crystal's structure and ground state.", "The gap of a halide in r²SCAN is typically 25 to 35% too narrow, by our tests."], "structure": {"cell": {"a": 8.375}, "sites": [["Li", "4a", 0, 0, 0], ["In", "4b", 0.5, 0.5, 0.5], ["In", "8c", 0.25, 0.25, 0.25], ["F", "24e", 0.2504, 0, 0]], "relaxed_in": "r²SCAN", "starting_structure": "a calculated one from the Alexandria database"}, "values": {"r²SCAN_gap_without_the_coupling_eV": 3.05, "r²SCAN_gap_with_the_coupling_eV": 3.04, "valence_top_at": "X", "conduction_bottom_at": "X", "valence_spin_splitting_meV": 0, "valence_spin_splitting_coefficient_α_eV_Å": 0, "conduction_spin_splitting_meV": 0, "conduction_spin_splitting_coefficient_α_eV_Å": 0}, "ground_state": {"method": "r²SCAN", "program": "dft", "energy_above_hull_meV_per_atom": 74, "magnetic_order": "none"}, "notes_on_the_results": {"notes": ["Without the coupling, neither edge is a threefold level that lies clear of the other bands, so no split-off energy is given."]}, "run_times": {"this_property": ["r²SCAN+SOC single point with band energies (10 atoms, 4×4×4 k-mesh, with a search for the band edges over many further k-points): 4 s on 16 vCPUs (AMD EPYC)."]}}